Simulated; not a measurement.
{"fragment": "chd", "formula": "C6H8", "covered_by": "N(CH3)2*, 4 in the cell, or 3.6 a nm²", "abbreviations": {"chd": "1,3-cyclohexadiene, C6H8"}, "face": "Mo(110)", "about": "Part of a network of reactions for the thermal atomic layer deposition of Mo on itself. The slab was cut from the crystal at rev-vdW-DF2's lattice (a = 3.149 Å), and is 6.7 Å thick, with its lowest 50% of atoms held. In rev-vdW-DF2's tests of this slab with Cl, CO and an adatom, a finer k-mesh than the energies' moved an energy of adsorption by up to 0.03 eV (1.5%), a wider cell (where the site was the same) by 0.02 eV (0.8%), and more held layers by 0.02 eV (0.9%), where the percentages are of those energies' mean size. ", "method": "Plane-wave PAW DFT in our DFT code. rev-vdW-DF2 made the structures and vibrations, from starts that learned potentials proposed, and r²SCAN+rVV10, optB88-vdW and RPBE are single points on those structures. optB88-vdW is close kin to rev-vdW-DF2, so their agreement shows little. RPBE has no dispersion, so it binds large fragments too weakly, to the slab and to each other. A star marks what is adsorbed. Energies are electronic, with no zero-point energy unless they say so. PET-MAD ran with D3 dispersion. The slab is Mo64, with its lowest 32 atoms held, in a cell of 1.12 nm² by 25 Å, with a dipole correction. Its k-mesh is 2×2 shifted for structures and 3×3 for energies, which are extrapolated from a Gaussian smearing of 0.2 eV. Each energy had a search for lower electronic states. rev-vdW-DF2's also tested for a magnet, and the other methods have spin only where it found one. In a bond or a structure the slab's atoms are marked (s) and the layer's (l), and z is from the slab's highest atom under the layer alone. Atoms count as bonded within 1.22 times the sum of their covalent radii plus 0.1 Å, and hollows of different stacking aren't told apart. Wavenumbers are with the slab held still, so by the reduced mass the stretch of a bond to one of its atoms is too low, by up to about half where that atom is much the lighter. The layer is held still too, so the stretch of a heavy atom's bond to one of its light atoms can be several times too low. The layer's copies are spectators, and whatever the equation names is added to them. Every structure has that same count, which stay whole on the slab but are arranged anew, and its energy is taken against the layer alone, as its own search arranged it, which needn't be the lowest way. What is added can squeeze the spectators into the rest of a small cell, which can cost more than on a wide face at this coverage. Only a metal atom that is added, bare or in a complex, may bond to spectators, and not if one of its ligands is their like. Any other bond to one counts as another species, and so as another step. Whether such a layer would form, or last at a process's temperature, isn't tested here.", "the_layer_alone_in_rev-vdW-DF2": {"copies_by_their_bonds": {"N to 2 Mo": 4}}, "known_errors": ["Against 9 binding energies of H, O and small molecules on Ru, Rh and Ir, derived from measurements, the mean absolute error was 0.33 eV (29% of the mean size) in rev-vdW-DF2, 0.49 (43%) in r²SCAN+rVV10, 0.33 (29%) in optB88-vdW and 0.29 (25%) in RPBE. In rev-vdW-DF2, all of them were too strong. RPBE's error is mostly that of NH₃ and two alkanes, which it binds too weakly or not at all. In rev-vdW-DF2, 7 differences between them of over 0.2 eV (0.61 on average) were 25% off, and 100% had the right sign. So rev-vdW-DF2 missed our pass mark (0.2 eV and 25%, with differences under 50% off and 85% right in sign). Trends between faces are barely tested. No measured case had a halogen, a precursor or a large ligand, or was on Mo or a compound.", "That check is of clean faces. Among spectators only two values were checked, water's binding among O on Ru and CO's barrier to burning among O on Rh (with 0.44 of a layer, against the measured 0.5), and the mean absolute error was 0.18 eV (20% of the mean size) in rev-vdW-DF2, 0.33 (37%) in r²SCAN+rVV10, 0.18 (21%) in optB88-vdW and 0.27 (30%) in RPBE. These are too few for a pass.", "A lower arrangement may exist. A fragment that is no step's reactant has seldom had such a start.", "Of 161 random states and tops on covered faces, a search twice as long from another seed found one lower by over 0.1 eV for 29 (18%), by 1.12 eV at most, and only a higher one for 25. It found one for 1 of the 2 that had none.", "In 14 random cases with no spin in the narrower cells, VASP's r²SCAN+rVV10 gave the saddles' heights over their two ends within 0.008 eV of this program's on average (1.0% of their mean size), and 0.04 eV at worst."], "search": "The learned potential PET-MAD relaxed 72 starts, and then 32 changes to the lowest. Some were set aside, as it broke up (4 starts). Another learned potential relaxed the lowest again. DFT relaxed 4 of the proposed structures.", "reaction": "chd(g) → chd*", "its_energy_eV": {"covered": {"rev-vdW-DF2": -1.18, "r²SCAN+rVV10": -1.49, "optB88-vdW": -1.09, "RPBE": 1.32, "range": "2.81 eV, 221% of their mean size (0.40 eV without RPBE)", "signs": "differ, but only by RPBE's"}, "clean": {"rev-vdW-DF2": -2.67, "r²SCAN+rVV10": -3.04, "optB88-vdW": -2.45, "RPBE": -1.0}}, "rise_from_the_clean_face_eV": {"rev-vdW-DF2": 1.49, "r²SCAN+rVV10": 1.55, "optB88-vdW": 1.36, "RPBE": 2.33, "range": "0.97 eV, 58% of their mean size (0.19 eV without RPBE)", "signs": "agree"}, "in_rev-vdW-DF2": {"bonded": "C to 2 Mo (×2); C to 1 Mo (×2); H to 1 Mo", "bonded_on_the_clean_face": "C to 2 Mo (×2); C to 1 Mo (×2); H to 1 Mo (×2); C to 3 Mo", "bonds_to_the_slab_Å": {"C1–Mo(s)": [2.46, 2.5], "C3–Mo(s)": [2.37, 2.47], "C5–Mo(s)": [2.22], "H11–Mo(s)": [2.08], "C13–Mo(s)": [2.24]}, "own_bonds_Å": {"C1–C3": 1.46, "C3–C5": 1.48, "C5–C7": 1.52, "C7–C10": 1.52, "C10–H11": 1.14, "C1–C13": 1.46, "C10–C13": 1.52}, "bader_charge_e": -1.02, "bader_charges_e": {"C1": -0.23, "C3": -0.27, "C5": -0.23, "C7": 0.06, "C10": 0.04, "C13": -0.22}, "work_function_eV": {"the_layer_alone": 3.21, "with_it": 3.14}, "wavenumbers_cm-1": "122 133 172 225 250 298 356 403 494 509 530 688 715 724 816 827 838 888 907 975 999 1057 1089 1095 1140 1176 1224 1280 1299 1321 1328 1347 1415 1465 2455 2838 2904 2931 2992 2994 3026 3057", "to_the_nearest_spectators_Å": ["H2–H(l) 1.95", "H6–H(l) 2.00", "H6–H(l) 2.07"], "structure_Å": "C1 0.00 0.00 2.05; H2 -1.01 0.04 2.46; C3 0.74 1.25 1.99; H4 0.23 2.15 2.36; C5 2.21 1.19 2.20; H6 2.60 2.16 2.52; C7 2.64 0.08 3.14; H8 3.75 0.05 3.22; H9 2.25 0.28 4.16; C10 2.13 -1.28 2.69; H11 2.88 -1.73 1.94; H12 2.22 -2.02 3.51; C13 0.71 -1.27 2.17; H14 0.08 -2.05 2.61; Mo(s) 0.34 -1.26 -0.04; Mo(s) -0.49 1.30 -0.03; Mo(s) 2.19 1.31 -0.01; Mo(s) 3.16 -1.29 -0.07; H(l) -2.81 0.33 3.17; H(l) 4.25 2.88 3.39; H(l) 1.96 3.97 1.76"}, "run_times": ["a search for a fragment's layers with the learned potential PET-MAD (136 atoms): 2,316 s on 16 vCPUs (AMD EPYC).", "anneals by molecular dynamics, and relaxations with a learned potential, and not DFT (100 atoms): 126 s on one shared H100.", "relaxations with a learned potential, and not DFT, 2 runs (100 to 114 atoms): 2 s each on one shared H100.", "rev-vdW-DF2 relaxation of a slab in our DFT code, 9 runs (100 to 114 atoms): 68 to 677 s each on 16 vCPUs (AMD EPYC, Intel Xeon).", "rev-vdW-DF2 single point on a slab in our DFT code, with a search for lower electronic states, 4 runs (100 to 114 atoms): 123 to 637 s each on 16 vCPUs (AMD EPYC, Intel Xeon).", "a search for a fragment's poses with the learned potential PET-MAD (78 atoms): 209 s on 16 vCPUs (AMD EPYC).", "a search for a fragment's poses among spectators with the learned potential PET-MAD (114 atoms): 556 s on 16 vCPUs (AMD EPYC).", "r²SCAN+rVV10 single point on a slab in our DFT code, with a search for lower electronic states, 2 runs (100 to 114 atoms): 133 to 163 s each on 16 vCPUs (AMD EPYC).", "optB88-vdW single point on a slab in our DFT code, with a search for lower electronic states, 2 runs (100 to 114 atoms): 53 to 120 s each on 16 vCPUs (AMD EPYC, Intel Xeon).", "RPBE single point on a slab in our DFT code, with a search for lower electronic states, 2 runs (100 to 114 atoms): 39 to 131 s each on 16 vCPUs (AMD EPYC, Intel Xeon).", "rev-vdW-DF2 force constants of an adsorbate by finite differences in our DFT code, 3 runs (114 atoms): 469 to 1,192 s each on 16 vCPUs (AMD EPYC, Intel Xeon)."]}